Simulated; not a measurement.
{"material": "amorphous As₁₆S₈₄", "family": "infrared chalcogenide glasses", "design": {"base": "S", "second": "As", "second_percent": 16, "third": null, "third_percent": 0, "fourth": null, "fourth_percent": 0}, "nominal_atomic_percent": {"As": 16.0, "S": 84.0}, "method": "One cell of this glass, which learned potentials quenched from the melt and DFT then relaxed. One cell's values scatter about the glass's. The melts were cooled under a load, which was chosen to bring six trial glasses near their measured densities. So fast a quench leaves more disorder than a real glass has, and the composition may really crystallise or unmix. VASP then calculated the cells in r²SCAN+rVV10 at one k-point, without spin. A cell counts as relaxed if no force is over 0.15 eV/Å. A learned potential proposes how the ions follow a strain or a field, and directions in which it slides are pinned. That can leave one cell's modulus a fifth too high. The moduli are Voigt's averages, an upper bound. Neighbours are counted within 0.4 Å of the sum of their covalent radii but not across four-membered rings, and their means are over the atoms. The mean bond length averages each kind of bond's median. The formation energy is from the elements' crystals and molecules, whose runs had their own cutoff and k-meshes, with no correction. The electrons' responses are plain r²SCAN's. The spectrum is of independent electrons on a finer mesh, with the empty bands raised by HSE06's shift. Tauc's line is fitted where α is 100,000 to 400,000 per cm. The index is at 1550 nm, from that spectrum alone. The index leaves out the defects' absorption, below the Tauc gap or under 0.25 eV in r²SCAN. A nearly gapless cell's index can be a fifth from the others'.", "check_against_measurements": {"summary": "Against measurements on chalcogenide films and glasses, this method's mean error, and its root-mean-square error in a change, were: density 3% low and 4% (32 cases, and 1 with no value); Young's modulus 14% low and 20% (32 cases); index 7% high and 11% (18 cases); dielectric constant κ 4% high and 24% (8 cases, and 2 with no value); Tauc gap 22% low and 29% (27 cases). Over amorphous materials of all sorts, they were 1% high and 2% for 50 bond lengths, and 1% high and 13% for 53 coordination numbers. Between like materials the Tauc gap did no better than predicting no change. There were too few cases to judge dielectric constant κ. No formation energy or thermal conductivity was compared.", "properties": {"density": {"bar": "met", "least_change_taken_as_resolved": "10%"}, "Young's modulus": {"bar": "missed, with an error in a change of 20%, against a bar of 13% and 44% for predicting no change", "least_change_taken_as_resolved": "22%"}, "refractive index": {"bar": "missed, with an error in a change of 11%, against a bar of 3.5% and 22% for predicting no change", "least_change_taken_as_resolved": "13%"}, "mean bond length": {"bar": "missed, with an error in a change of 2.7% among films, against a bar of 2% and 22% for predicting no change", "least_change_taken_as_resolved": "4%"}, "mean coordination number": {"bar": "missed, with an error in a change of 13% (15% among films), against a bar of 10% and 69% for predicting no change", "least_change_taken_as_resolved": "17%"}}, "failed": {"Tauc gap, between like materials": "an error in a change of 29%, against a bar of 9% and 24% for predicting no change"}}, "atoms_in_the_cell": {"As": 16, "S": 84}, "density_g_per_cm3": 2.373, "youngs_modulus_gpa": 8.618, "mean_coordination": 2.16, "mean_bond_length_angstrom": 2.156, "formation_energy_ev_per_atom": 0.023, "static_dielectric_constant": 5.582, "refractive_index": 2.157, "tauc_gap_ev": 2.477, "bulk_modulus_gpa": 8.654, "shear_modulus_gpa": 3.23, "electronic_dielectric_constant": 4.739, "hse06_gap_between_levels_at_gamma_ev": 2.764, "failures": [], "structure_from_the_learned_potential": {"cubic_cell_side_angstrom": 13.708, "positions_angstrom": {"As": [[4.296, 0.855, 5.718], [1.819, 13.598, 3.636], [5.337, 10.498, 3.34], [8.001, 3.393, 1.911], [13.255, 3.628, 5.015], [12.822, 4.415, 9.734], [10.082, 5.397, 4.817], [7.162, 5.752, 11.322], [8.993, 1.957, 12.572], [2.241, 10.081, 5.188], [3.249, 0.167, 10.716], [10.264, 10.186, 1.855], [11.289, 13.658, 13.064], [4.708, 4.351, 4.528], [5.039, 1.004, 13.056], [0.074, 6.026, 12.615]], "S": [[4.042, 0.276, 3.555], [1.742, 0.644, 7.808], [2.682, 10.104, 11.748], [6.287, 3.644, 11.249], [6.484, 5.655, 8.23], [5.735, 3.244, 1.705], [7.505, 10.65, 4.134], [2.395, 9.101, 7.263], [0.142, 11.23, 8.351], [2.179, 8.239, 3.741], [4.394, 6.433, 5.449], [8.764, 2.316, 8.786], [11.647, 10.656, 0.097], [10.999, 7.883, 6.85], [3.469, 7.112, 12.936], [9.294, 8.532, 5.946], [7.982, 8.615, 10.834], [11.805, 1.733, 2.47], [13.165, 9.964, 3.33], [3.323, 9.108, 13.455], [6.181, 9.001, 11.694], [5.169, 5.074, 2.438], [8.255, 7.478, 0.423], [0.344, 4.023, 11.61], [13.033, 6.538, 3.681], [0.521, 7.422, 10.893], [11.551, 11.213, 3.429], [6.008, 11.048, 11.443], [9.349, 13.549, 11.842], [4.472, 10.44, 5.408], [10.511, 12.558, 8.795], [10.575, 5.17, 0.018], [6.295, 11.765, 13.358], [1.331, 6.099, 8.035], [6.655, 13.574, 7.789], [10.082, 6.751, 1.19], [13.29, 4.609, 2.975], [0.95, 7.007, 4.832], [2.955, 1.703, 9.046], [0.692, 10.446, 11.909], [0.713, 12.452, 12.608], [8.334, 2.625, 4.053], [13.028, 12.202, 6.747], [7.509, 8.721, 8.757], [1.733, 2.809, 5.108], [10.922, 9.233, 12.419], [6.055, 7.385, 4.737], [11.789, 1.723, 7.721], [10.979, 11.898, 6.886], [2.698, 3.837, 3.62], [4.535, 12.616, 0.2], [2.946, 1.6, 12.439], [0.425, 9.27, 7.822], [8.305, 12.384, 3.445], [6.936, 1.907, 8.066], [12.137, 2.208, 9.663], [2.131, 6.696, 9.82], [2.027, 6.029, 0.162], [11.378, 9.809, 10.553], [13.168, 0.407, 1.666], [7.147, 5.864, 13.645], [10.477, 5.898, 7.031], [4.785, 4.632, 8.484], [10.055, 2.723, 7.182], [9.263, 4.995, 10.724], [5.598, 8.254, 2.932], [6.277, 13.444, 5.804], [9.492, 7.527, 4.159], [8.224, 1.369, 0.967], [5.83, 7.703, 8.484], [0.588, 10.75, 1.783], [5.5, 0.378, 10.921], [2.294, 11.562, 2.53], [0.79, 4.134, 8.226], [12.107, 1.691, 4.482], [13.013, 13.399, 11.512], [4.498, 4.352, 10.549], [10.657, 5.988, 11.816], [2.979, 13.026, 6.824], [1.345, 1.186, 1.813], [8.942, 11.994, 1.525], [11.205, 2.23, 12.924], [8.05, 4.369, 5.104], [9.751, 10.915, 9.711]]}}, "structure_relaxed_by_dft": {"cubic_cell_side_angstrom": 13.965, "positions_angstrom": {"As": [[4.259, 0.972, 5.73], [1.751, 13.863, 3.613], [5.221, 10.79, 3.364], [8.296, 3.364, 2.152], [13.714, 4.219, 5.128], [13.36, 4.417, 9.877], [10.273, 5.789, 4.681], [7.39, 5.545, 11.45], [9.222, 1.919, 13.196], [2.185, 10.399, 5.327], [3.422, 13.877, 11.005], [10.332, 10.37, 1.781], [11.598, 13.929, 13.432], [4.823, 4.432, 4.533], [5.663, 0.523, 13.11], [0.073, 6.22, 12.723]], "S": [[3.965, 0.295, 3.563], [1.913, 0.687, 8.09], [2.645, 10.333, 11.931], [6.237, 3.552, 11.562], [6.525, 5.256, 8.276], [6.053, 3.079, 1.873], [7.356, 10.753, 4.217], [2.333, 9.487, 7.444], [0.066, 11.504, 8.811], [2.134, 8.485, 4.023], [4.63, 6.593, 5.336], [8.842, 2.177, 9.184], [11.687, 10.86, 0.003], [11.254, 8.279, 6.751], [3.443, 7.349, 13.182], [9.477, 8.889, 5.967], [8.154, 8.341, 11.005], [12.058, 2.266, 2.814], [13.197, 10.393, 3.423], [3.384, 9.365, 13.605], [6.212, 8.712, 11.429], [5.495, 4.97, 2.439], [8.183, 7.452, 0.413], [0.579, 4.209, 11.799], [13.133, 7.021, 3.695], [0.549, 7.62, 11.01], [11.519, 11.537, 3.365], [6.02, 10.741, 11.182], [9.57, 13.812, 12.344], [4.439, 10.626, 5.474], [10.466, 12.756, 9.17], [10.711, 5.309, 0.047], [6.803, 11.421, 12.991], [1.451, 6.289, 8.198], [6.704, 13.946, 7.709], [10.196, 6.927, 1.067], [13.666, 5.129, 3.057], [0.598, 7.567, 5.041], [3.054, 1.601, 9.515], [0.665, 10.671, 12.24], [0.695, 12.669, 12.95], [8.619, 2.882, 4.368], [13.185, 12.66, 7.346], [8.202, 8.079, 8.847], [1.672, 2.959, 4.855], [11.105, 9.326, 12.628], [6.072, 7.6, 4.308], [11.955, 1.996, 7.974], [11.177, 12.206, 7.29], [2.821, 3.995, 3.527], [5.293, 12.332, 0.012], [3.508, 1.204, 12.889], [0.385, 9.624, 8.064], [8.219, 12.412, 3.415], [7.073, 1.958, 8.251], [12.807, 2.201, 9.828], [2.216, 6.983, 9.98], [1.91, 6.395, 0.16], [11.45, 9.999, 10.779], [13.061, 0.586, 2.245], [7.324, 5.755, 13.794], [10.826, 6.28, 6.877], [4.717, 4.591, 8.803], [10.245, 3.106, 7.938], [9.522, 4.702, 11.061], [5.228, 8.584, 2.712], [6.331, 13.962, 5.722], [9.605, 7.913, 4.152], [8.745, 1.286, 1.428], [6.459, 7.405, 8.211], [0.4, 11.131, 1.845], [5.711, 13.907, 10.933], [2.173, 11.823, 2.546], [1.167, 4.277, 8.434], [12.256, 2.465, 4.842], [13.29, 13.685, 11.855], [4.568, 4.521, 10.916], [10.826, 5.935, 11.987], [3.115, 13.394, 6.98], [1.05, 1.031, 1.776], [8.768, 11.99, 1.479], [11.461, 2.245, 13.287], [8.305, 4.725, 5.195], [9.76, 11.048, 9.994]]}}, "run_times": ["melt and quench on a learned NEP in LAMMPS, and an anneal on PET-MAD-S 1.6, 6 runs (100 atoms): 1,022 to 1,259 s each on 4 vCPUs (AMD EPYC).", "r²SCAN+rVV10 relaxation in VASP, 6 runs (100 atoms): 494 to 1,982 s each on 16 vCPUs (AMD EPYC, Intel Xeon).", "r²SCAN response to a field in VASP, 3 runs (100 atoms): 976 to 1,517 s each on 16 vCPUs (Intel Xeon).", "r²SCAN+rVV10 force constants in VASP, 3 runs (100 atoms): 447 to 1,111 s each on 16 vCPUs (AMD EPYC, Intel Xeon).", "r²SCAN+rVV10 elastic constants in VASP, 6 runs (100 atoms): 842 to 1,255 s each on 16 vCPUs (AMD EPYC, Intel Xeon).", "HSE06 levels in VASP, 4 runs (100 atoms): 132 to 200 s each on 16 vCPUs (AMD EPYC, Intel Xeon).", "r²SCAN optical spectrum in VASP, 4 runs (100 atoms): 336 to 637 s each on 16 vCPUs (AMD EPYC, Intel Xeon).", "r²SCAN response to a field in VASP, with no result: 2,936 s on 16 vCPUs (Intel Xeon)."]}